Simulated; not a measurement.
{"formula": "RaSr2MgSi2O8", "space_group": "P-3m1", "property": "spin–orbit splittings at the band edges", "method": {"name": "r²SCAN with spin–orbit coupling", "program": "dft", "known_error": "In our tests on 11 semiconductors with no atom heavier than tellurium, r²SCAN's split-off energies were typically 5% under the measured ones (in Carrier and Wei, arXiv:cond-mat/0403409), while its gaps are usually too narrow, and its spin splittings have had only one test against measurement (Sakano et al., arXiv:1205.3005)."}, "notes": ["The bands, and so the gap, were made self-consistent with spin–orbit coupling, with no atom moved.", "The crystal has an inversion, which with time reversal keeps every level twofold, so no band's spins are split.", "The remaining notes are on the crystal's structure and ground state.", "Nearly all the compounds of Ra from which the hull is built are copies of like elements' compounds, so a missing competing phase is likelier than usual.", "The gap in r²SCAN is typically 20 to 30% too narrow, by our tests."], "values": {"r²SCAN_gap_without_the_coupling_eV": 5.53, "r²SCAN_gap_with_the_coupling_eV": 5.52, "valence_top_at": "K", "conduction_bottom_at": "Γ", "valence_spin_splitting_meV": 0, "valence_spin_splitting_coefficient_α_eV_Å": 0, "conduction_spin_splitting_meV": 0, "conduction_spin_splitting_coefficient_α_eV_Å": 0}, "structure": {"cell": {"a": 5.525, "c": 7.075}, "sites": [["Ra", "1a", 0, 0, 0], ["Sr", "2d", "1/3", "2/3", 0.3364], ["Mg", "1b", 0, 0, 0.5], ["Si", "2d", "1/3", "2/3", 0.7667], ["O", "2d", "1/3", "2/3", 0.9936], ["O", "6i", 0.176, 0.824, 0.6735]], "relaxed_in": "r²SCAN", "starting_structure": "a guess, made by putting other elements into another crystal's structure, with its cell estimated from like compounds, by learned potentials and a fit to DFT's volumes"}, "ground_state": {"method": "r²SCAN", "program": "dft", "energy_above_hull_meV_per_atom": 0, "magnetic_order": "none"}, "notes_on_the_results": {"notes": ["Without the coupling, neither edge is a threefold level that lies clear of the other bands, so no split-off energy is given."]}, "run_times": {"this_property": ["r²SCAN+SOC single point with band energies (14 atoms, 4×4×4 k-mesh, with a search for the band edges over many further k-points): 42 s on 16 vCPUs (AMD EPYC)."]}}